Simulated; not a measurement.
{"fragment": "SiH2N(CH3)2", "formula": "SiC2H8N", "covered_by": "Si*, 12 in the cell, or 8.8 a nm²", "face": "C54-TiSi₂(111)", "about": "Part of a network of reactions for the thermal atomic layer deposition of TiSi2 on itself. The slab was cut from the crystal at rev-vdW-DF2's lattice (a = 4.805, b = 8.267, c = 8.541 Å), and is 6.9 Å thick, with its lowest 42% of atoms held and Si outermost. In rev-vdW-DF2 it had the lowest surface energy of 26 endings of 9 low-index faces that aren't polar, each in its smallest cell, at chemical potentials midway between those of the film's equilibria with its two neighbouring solids. In rev-vdW-DF2's tests of this slab with Cl, CO and an adatom, a finer k-mesh than the energies' moved an energy of adsorption by up to 0.01 eV (1.1%), a wider cell (where the site was the same) by 0.006 eV (0.5%), and more held layers by 0.04 eV (3.5%), where the percentages are of those energies' mean size. The film is taken to be this form of the crystal, though it may grow in another, or be amorphous.", "method": "Plane-wave PAW DFT in our DFT code. rev-vdW-DF2 made the structures and vibrations, from starts that learned potentials proposed, and r²SCAN+rVV10, optB88-vdW and RPBE are single points on those structures. optB88-vdW is close kin to rev-vdW-DF2, so their agreement shows little. RPBE has no dispersion, so it binds large fragments too weakly, to the slab and to each other. A star marks what is adsorbed. Energies are electronic, with no zero-point energy unless they say so. PET-MAD ran with D3 dispersion. The slab is Ti24Si48, with its lowest 30 atoms held, in a cell of 1.36 nm² by 25 Å, with a dipole correction. Its k-mesh is 2×2 shifted for structures and 3×3 for energies, which are extrapolated from a Gaussian smearing of 0.2 eV. Each energy had a search for lower electronic states. rev-vdW-DF2's also tested for a magnet, and the other methods have spin only where it found one. In a bond or a structure the slab's atoms are marked (s) and the layer's (l), and z is from the slab's highest atom under the layer alone. Atoms count as bonded within 1.22 times the sum of their covalent radii plus 0.1 Å, and hollows of different stacking aren't told apart. Wavenumbers are with the slab held still, so by the reduced mass the stretch of a bond to one of its atoms is too low, by up to about half where that atom is much the lighter. The layer is held still too, so the stretch of a heavy atom's bond to one of its light atoms can be several times too low. The layer serves as the surface. Its atoms stay near their places in the lowest arrangement found in which all touch the slab, and none of the slab's moves by over about 1.8 Å. Each energy is taken against that layer alone. Whatever the equation names is added to the whole layer. Whether such a layer would form, or last at a process's temperature, isn't tested here.", "the_layer_alone_in_rev-vdW-DF2": {"copies_by_their_bonds": {"Si to 4 Si and 2 Ti": 6, "Si to 2 Si and 1 Ti": 6}, "contacts_of_bonding_length_between_copies": {"Si–Si": 12}, "it_rebuilds_the_face": "It moves atoms of the slab by up to about 1.2 Å."}, "known_errors": ["Against 9 binding energies of H, O and small molecules on Ru, Rh and Ir, derived from measurements, the mean absolute error was 0.33 eV (29% of the mean size) in rev-vdW-DF2, 0.49 (43%) in r²SCAN+rVV10, 0.33 (29%) in optB88-vdW and 0.29 (25%) in RPBE. In rev-vdW-DF2, all of them were too strong. RPBE's error is mostly that of NH₃ and two alkanes, which it binds too weakly or not at all. In rev-vdW-DF2, 7 differences between them of over 0.2 eV (0.61 on average) were 25% off, and 100% had the right sign. So rev-vdW-DF2 missed our pass mark (0.2 eV and 25%, with differences under 50% off and 85% right in sign). Trends between faces are barely tested. No measured case had a halogen, a precursor or a large ligand, or was on Mo or a compound.", "That check is of clean faces. Among spectators only two values were checked, water's binding among O on Ru and CO's barrier to burning among O on Rh (with 0.44 of a layer, against the measured 0.5), and the mean absolute error was 0.18 eV (20% of the mean size) in rev-vdW-DF2, 0.33 (37%) in r²SCAN+rVV10, 0.18 (21%) in optB88-vdW and 0.27 (30%) in RPBE. These are too few for a pass.", "A lower arrangement may exist. A fragment that is no step's reactant has seldom had such a start.", "Of 161 random states and tops on covered faces, a search twice as long from another seed found one lower by over 0.1 eV for 29 (18%), by 1.12 eV at most, and only a higher one for 25. It found one for 1 of the 2 that had none.", "In 14 random cases with no spin in the narrower cells, VASP's r²SCAN+rVV10 gave the saddles' heights over their two ends within 0.008 eV of this program's on average (1.0% of their mean size), and 0.04 eV at worst."], "search": "The learned potential PET-MAD relaxed 112 starts, and then 64 changes to the lowest. Another learned potential relaxed the lowest again, with more starts. DFT relaxed 4 of the proposed structures.", "reaction": "2 CH4(g) + NH3(g) + SiH4(g) → SiH2N(CH3)2* + 3.5 H2(g)", "its_energy_eV": {"covered": {"rev-vdW-DF2": 0.71, "r²SCAN+rVV10": 0.88, "optB88-vdW": 0.64, "RPBE": 1.81, "range": "1.17 eV, 116% of their mean size (0.24 eV without RPBE)", "signs": "agree"}, "clean": {"rev-vdW-DF2": 0.35, "r²SCAN+rVV10": 0.59, "optB88-vdW": 0.36, "RPBE": 1.77}}, "rise_from_the_clean_face_eV": {"rev-vdW-DF2": 0.36, "r²SCAN+rVV10": 0.29, "optB88-vdW": 0.28, "RPBE": 0.05, "range": "0.31 eV, 127% of their mean size (0.08 eV without RPBE)", "signs": "agree"}, "in_rev-vdW-DF2": {"bonded": "Si to 1 Si", "bonded_on_the_clean_face": "N to 1 Si; Si to 2 Si and 1 Ti", "bonds_to_the_slab_Å": {"Si10–Si(l)": [2.38]}, "own_bonds_Å": {"C1–N5": 1.46, "N5–C6": 1.46, "N5–Si10": 1.72, "Si10–H11": 1.49, "Si10–H12": 1.49}, "bader_charge_e": 0.31, "bader_charges_e": {"C1": 0.35, "N5": -1.45, "C6": 0.34, "Si10": 2.31}, "work_function_eV": {"the_layer_alone": 5.03, "with_it": 4.54}, "wavenumbers_cm-1": "39 41 55 84 96 170 217 251 270 307 358 482 657 720 772 869 984 1052 1081 1127 1166 1272 1399 1419 1423 1430 1447 1469 2133 2163 2866 2873 2928 2936 2998 3011", "structure_Å": "C1 0.00 0.00 4.46; H2 -0.02 -0.48 5.46; H3 -0.37 -0.74 3.72; H4 -0.69 0.85 4.47; N5 1.35 0.44 4.15; C6 2.33 -0.64 4.10; H7 3.33 -0.24 3.89; H8 2.08 -1.38 3.31; H9 2.36 -1.17 5.06; Si10 1.68 1.94 3.37; H11 3.04 2.42 3.76; H12 0.60 2.91 3.73; Si(l) 1.74 1.82 0.99"}, "run_times": ["a search for a fragment's layers with the learned potential PET-MAD (102 atoms): 2,171 s on 16 vCPUs (AMD EPYC).", "anneals by molecular dynamics, and relaxations with a learned potential, and not DFT (84 atoms): 143 s on one shared H100.", "relaxations with a learned potential, and not DFT, 2 runs (84 to 96 atoms): 1 to 23 s each on one shared H100.", "rev-vdW-DF2 relaxation of a slab in our DFT code, 6 runs (84 to 96 atoms): 62 to 638 s each on 16 vCPUs (AMD EPYC, Intel Xeon).", "rev-vdW-DF2 single point on a slab in our DFT code, with a search for lower electronic states, 5 runs (84 to 96 atoms): 19 to 529 s each on 16 vCPUs (AMD EPYC, Intel Xeon).", "a search for a fragment's poses with the learned potential PET-MAD (96 atoms): 984 s on 16 vCPUs (Intel Xeon).", "r²SCAN+rVV10 single point on a slab in our DFT code, with a search for lower electronic states, 2 runs (84 to 96 atoms): 125 to 295 s each on 16 vCPUs (AMD EPYC, Intel Xeon).", "optB88-vdW single point on a slab in our DFT code, with a search for lower electronic states, 2 runs (84 to 96 atoms): 55 to 71 s each on 16 vCPUs (AMD EPYC, Intel Xeon).", "RPBE single point on a slab in our DFT code, with a search for lower electronic states, 2 runs (84 to 96 atoms): 43 to 77 s each on 16 vCPUs (AMD EPYC, Intel Xeon).", "rev-vdW-DF2 force constants of an adsorbate by finite differences in our DFT code, 2 runs (96 atoms): 423 to 599 s each on 16 vCPUs (AMD EPYC)."]}